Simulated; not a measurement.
{"formula": "SrPt2S3", "space_group": "P4_12_12", "property": "electric field gradients and quadrupole couplings", "method": {"name": "r²SCAN", "program": "dft", "known_error": "In our tests on 74 crystals, 83 quadrupole couplings of various elements lay typically 10% from the measured ones, and within 25% four times in five, though small ones can be far off."}, "notes": ["The gradients are for atoms at rest. Vzz is the tensor's principal value of largest size. A coupling is the size of eQVzz/h, for the isotope's tabulated quadrupole moment Q (Stone, IAEA, INDC(NDS)-0833, 2021). A site's number counts its element's sites in the structure's order.", "Spin–orbit coupling is left out, which can move the gradients at and beside Pt. In our tests it moved some heavy elements' by next to nothing, and Bi's in Bi₂Se₃ by over half.", "The remaining notes are on the crystal's structure and ground state.", "The gap in r²SCAN is typically 20 to 30% too narrow, by our tests."], "structure": {"cell": {"a": 6.759, "c": 12.145}, "sites": [["Sr", "4a", 0.1903, 0.1903, 0], ["Pt", "8b", 0.0013, 0.2478, 0.376], ["S", "4a", 0.7473, 0.7473, 0], ["S", "8b", 0.1568, 0.2509, 0.7494]], "relaxed_in": "r²SCAN", "starting_structure": "a guess, made by putting other elements into another crystal's structure, and relaxing or resizing it with learned potentials"}, "values": {"sites": {"Sr": {"Vzz_1e21_V_per_m2": 3.95, "asymmetry": 0.76, "isotope": "87Sr", "quadrupole_coupling_size_MHz": 29.1, "highest_NQR_line_MHz": 4.62}, "Pt": {"Vzz_1e21_V_per_m2": null}, "S1": {"Vzz_1e21_V_per_m2": 2.34, "asymmetry": 0.39, "Vzz_axis": "along c", "isotope": "33S", "quadrupole_coupling_size_MHz": 3.92, "highest_NQR_line_MHz": 2.01}, "S2": {"Vzz_1e21_V_per_m2": -9.04, "asymmetry": 0.22, "Vzz_axis": "at 85° to its shortest bond (to Pt)", "isotope": "33S", "quadrupole_coupling_size_MHz": 15.2, "highest_NQR_line_MHz": 7.65}}}, "ground_state": {"method": "r²SCAN", "program": "dft", "energy_above_hull_meV_per_atom": 86, "magnetic_order": "none"}, "notes_on_the_results": {"notes": ["In 10²¹ V/m², Vzz comes out as +25.1 (asymmetry 0.28) at Pt. That isn't given as a value, since it's what is left of large parts that cancel, on which our codes have disagreed.", "By Löwdin's projections, S1's p orbital along the axis of Vzz holds 1.42 electrons, and the two across it 1.49 each on average; S2's p orbital along the axis of Vzz holds 1.74 electrons, and the two across it 1.48 each on average. These counts move charge from anions to cations, so they compare only between sites with like neighbours, and to about 0.03 electron. In our tests such counts followed large changes of a gradient, but not always those of about 10%."]}, "run_times": {"this_property": ["r²SCAN single point with electric field gradients (24 atoms, 64 k-points): 54 s on 4 vCPUs (Intel Xeon).", "r²SCAN single point (24 atoms, 64 k-points): 2.1 min on 4 vCPUs (Intel Xeon).", "Together these used 12 vCPU-minutes."]}}